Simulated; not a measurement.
{"material": "amorphous SiO₂/largely crystalline HfO₂ with an oxide layer of 75% Rb and 25% Ti", "family": "dipole layers between amorphous silica and largely crystalline hafnia", "design": {"dopant": "Ti", "codopant": "Rb", "share": 75}, "added_cations_1e14_per_cm2": {"Rb": 5.44, "Ti": 1.81}, "method": "Learned potentials made this structure. NEP89 quenched the two films, and PET-MAD relaxed them, and then, with every mass set to 25 u, melted the middle of the stack at 5000 K, held it at 3200 K for 4.5 ps, cooled it to 1400 K in 9 ps and then to 100 K, and relaxed it. r²SCAN in our DFT code at 500 eV (PAW, Γ point, dipole correction) then relaxed it for up to 12 steps, towards 0.12 eV/Å. Atoms tagged 0 stayed where the potentials put them, and those tagged 2 moved as one body. The undoped stacks' and crystalline oxides' values were calculated beforehand in our DFT code, with the same PAW files. A threshold shift is the vacuum step of a blank, which is the same stack with a layer of HfO₂, less this stack's.", "check_against_measurements": {"summary": "This method missed its check against measured shifts twice. At first, against the stack with no layer, only three of La, Al, Y, Mg and Sc had the right sign, where four were asked. The blank was brought in after that, and Ti, Ta, Sr and three lanthanides were tried, the last with Y standing in for them in the melt. Differences between layers were then 0.32 V off (root mean square), where 0.25 was allowed and predicting no change gives 0.44. Against the blank, ten of the 11 shifts were too negative, and two of the three measured as positive weren't reproduced. The most negative shift was about twice the largest reported for it, and for the four new elements with negative measured shifts, differences were no better than predicting none. So the check supports a large change's direction, and not its size. Most measured doses are unknown, and two values are inferred from abstracts. The other elements, and the gap, thickness and energy, are unchecked.", "properties": {"threshold shift": {"bar": "missed, with differences between layers 0.32 V off, where 0.25 was allowed and predicting no change gives 0.44, and two of three measured positive shifts not reproduced", "least_change_taken_as_resolved": "0.75 V"}}}, "limits": "There is no silicon channel, gate metal or fixed charge, and the layer was put at the interface by hand. The potentials have no explicit long-range electrostatics. PET-MAD's energies favour large dipoles more than r²SCAN's do, so it probably exaggerates differences between layers. The slab's free faces can set its gap. The melt's height is fixed by an assumed volume for each oxide, which the added thickness mostly repeats.", "zero_of_the_shifts": "The blank only adds HfO₂ to HfO₂, which should shift nothing, yet its vacuum step lies 0.26 ± 0.05 V from that of the stack with no layer, for an unknown cause. So the zero of these shifts is unsure by about that much, and those from the blank were mostly more negative than the measured ones.", "cells": 126, "threshold_shift_V": {"mean": -1.564, "standard_error": 0.106}, "added_thickness_angstrom": {"mean": 2.786, "standard_error": 0.028}, "slab_gap_r2SCAN_plus_HSE06_opening_eV": {"mean": 4.163, "standard_error": 0.097}, "energy_per_cation_from_crystalline_oxide_eV": {"mean": -1.53, "standard_error": 0.033}, "single_cells_shifts_V": [-0.98, -0.31, -2.35, -2.25, -3.13, -1.85, 0.39, -1.77, -1.45, -1.71, -2.86, -2.88, -1.14, -0.89, -2.23, 0.01, -2.09, -3.37, 0.08, -4.54, -2.56, -1.9, -1.37, -2.27, -2.32, -1.16, -1.89, -0.51, -0.68, -2.34, -1.7, -2.47, -3.14, -0.83, -1.37, -0.91, -2.96, -1.57, -3.04, 1.49, -2.17, -1.16, -2.1, -1.2, -2.77, -1.03, -2.54, -0.59, -0.25, -0.1, -1.96, -1.5, -0.39, 0.19, -0.48, -0.66, 1.03, -0.81, 0.09, -3.78, -0.52, -0.21, -0.28, -2.17, -4.35, -1.69, 0.87, -3.11, -1.23, -1.02, -0.14, -1.59, -1.36, -3.14, -1.02, -3.97, -0.75, -0.12, -0.57, -0.68, -3.45, -0.36, -0.28, -0.41, -0.89, -1.74, -2.39, -1.17, -1.87, -1.52, -2.59, -0.87, -0.97, -1.72, -1.62, -1.46, -3.52, -1.84, -2.15, -1.4, -3.18, -2.86, -1.58, -0.18, -2.62, -1.37, -1.44, -4.73, -1.3, -2.08, -3.74, 0.04, 0.99, -1.76, -2.16, -2.67, -2.59, -1.99, -2.45, -2.31, -0.63, -0.33, -1.15, -1.1, -2.49, -1.11], "report": "Means over 126 cells, each ± its standard error. Learned potentials melted, quenched and relaxed them, and r²SCAN relaxed their middles further.\nLeft out: 2 because an atom of the melt reached an outer face.\nThreshold shift from the blank: −1.56 ± 0.11 V. Single cells scatter by 1.19 V, with quartiles of −2.33, −1.51 and −0.70 V.\nThat is a dipole of −0.57 ± 0.04 D for each added cation, counted positive where the hafnia's side is positive.\nFrom the stack with no layer, the shift would be −1.30 ± 0.11 V. The check against measurements didn't settle which zero is better.\nFormal ionic charges on the same atoms, with no electronic screening, would give −2.74 ± 0.34 V from the blank.\nIn 4 of the cells, HSE06 at fixed atoms moves the shift by −0.03 ± 0.02 V. That isn't included.\nNo measured shift was compared for Rb.\nMeasured with Ti alone, in other stacks: about +0.25 V for 1 nm of its oxide (Maeng et al., Applied Physics Letters 96, 082905, 2010).\nRb: effective coordination number 5.6, with Rb–O bonds of 2.92 Å. Of its oxygens, 57% also bind Si and 46% Hf. Its depths have a standard deviation of 2.0 Å.\nTi: effective coordination number 4.1, with Ti–O bonds of 1.85 Å. Of its oxygens, 27% also bind Si and 65% Hf. Its depths have a standard deviation of 1.7 Å.\nAgainst the stack with no layer, Si–O–Si bridges change by +1.1 ± 0.2 a cell, and oxygens on just one Si by −1.9 ± 0.3. Against the blank, whose HfO₂ itself opens about two bridges, they change by +3.1 ± 0.2 and −6.0 ± 0.3.\nThickness added to the stack with no layer: +2.79 ± 0.03 Å. The melt was held 2.72 Å taller, by an assumed 37.5 Å³ for each added cation with its oxygen, so this thickness mostly repeats an input.\nGap of the whole slab: 4.16 ± 0.10 eV, against 5.09 in the blank. It is r²SCAN's mean of 2.99 eV, plus the 1.17 eV that HSE06 adds in 4 of the cells.\nIn r²SCAN the highest filled state lies 94% on O, with 31% in the two unmelted outer layers. In r²SCAN the lowest empty state lies 42% on Ti, 39% on O, 11% on Si, with 24% in the two unmelted outer layers. A state's shares are as our DFT code divides it among the atoms, and another division would give other shares.\nEnergy to take in a cation from Rb₂O (space group 225, relaxed in r²SCAN in VASP) and TiO₂ (space group 136, relaxed in r²SCAN in VASP): −1.53 ± 0.03 eV. It includes what the fast quench leaves in the glass.\nr²SCAN's root mean square force on the melted atoms was 0.35 eV/Å before it relaxed them. The largest force left in a cell has a median of 0.10 eV/Å, and is at most 1.51.", "run_times": ["melt and quench of 2 cells with the learned potential PET-MAD, 64 runs (159 atoms): 2,963 to 5,869 s each on 4 vCPUs (AMD EPYC, Intel Xeon).", "r²SCAN relaxation in our DFT code, 126 runs (159 atoms): 98 to 1,283 s each on 16 vCPUs (AMD EPYC, Intel Xeon).", "HSE06 single point in our DFT code, 4 runs (159 atoms): 597 to 708 s each on 16 vCPUs (AMD EPYC)."]}